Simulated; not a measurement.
{"formula": "Ag2Pd2RhO6", "space_group": "C2/m", "property": "magnetic ground state among collinear orders", "method": {"name": "r²SCAN", "program": "dft", "known_error": "On oxides and halides that come out as metals without a U in our tests, it told rightly whether a magnet has a net moment or is an antiferromagnet in 25 of 44, and gave moments to 32 of 38 that have no magnetic order. Its competing phases and elements may have used any of our builds. Put on one zero, their energies agreed within 0.13 meV per atom in nine of ten, but about one magnetic run in fifty ended in another state."}, "notes": ["The moments are spins alone, and a site's is that within a sphere whose radius is about 0.4 of its atom's shortest bond.", "A label such as O2 counts that element's sites, in the structure's order.", "Without a U, r²SCAN can turn an insulating oxide or halide with moments into a metal.", "r²SCAN can give a metal moments that are too large, or that the real one lacks, and can choose the wrong order."], "caution": "Some of these results are doubtful; see the notes after them.", "values": {"magnetic_order": "antiferromagnetic", "kind_of_order_is_decided_in_this_method": false, "net_moment_μB_per_formula_unit": 0.0, "site_moments_μB": {"Pd": [0.22, -0.22], "O2": [0.03, -0.03]}, "list_of_orders": [{"order": "the ground state's order (spins opposed in all of the Pd–Pd pairs at 3.00 Å and none at 6.35 Å)", "energy_meV_per_magnetic_atom": -4.7}, {"order": "parallel spins", "energy_meV_per_magnetic_atom": -2.0}, {"order": "no moments", "energy_meV_per_magnetic_atom": 0}]}, "structure": {"cell": {"a": 5.409, "b": 9.179, "c": 6.341, "beta": 102.64}, "sites": [["Ag", "4g", 0, 0.1657, 0], ["Pd", "4h", 0, 0.3368, 0.5], ["Rh", "2c", 0, 0, 0.5], ["O", "4i", 0.369, 0, 0.6605], ["O", "8j", 0.1196, 0.1671, 0.3353]], "relaxed_in": "r²SCAN", "starting_structure": "a calculated one from the Alexandria database"}, "ground_state": {"method": "r²SCAN", "program": "dft", "energy_above_hull_meV_per_atom": 97}, "notes_on_the_results": {"notes": ["By their coarse meshes of k-points, the list's energies can be several meV off.", "The magnetic order is undecided, since the lowest states are too close to rank with confidence. One of them has a net moment of 0.9 μB per formula unit, and the values are for another. Spins are opposed in all of the Pd–Pd pairs at 3.00 Å and in none at 3.14 Å. The spins form (010) layers 1.6 to 3.0 Å apart, two up and two down.", "This is the lowest state found from ten collinear starts. The list's distances and energies, per Pd, are from rougher runs with fewer k-points, on the structure relaxed from parallel spins. With the two compared states relaxed and with the full k-points, this state lies 0.6 meV per Pd below parallel spins."]}}